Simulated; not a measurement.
{"formula": "HfVNi2Cu2Al2", "space_group": "P-4m2", "property": "magnetocrystalline anisotropy and orbital moments", "method": {"name": "r²SCAN with spin–orbit coupling, in the projected form, by second variation, summed by tetrahedra", "program": "dft", "known_error": "On 20 ferromagnetic metals in our tests, given their measured structures and orders, it had the measured easy direction for 16 and the anisotropy constant within a factor of two for 10, but another order can reverse its sign. r²SCAN has no unique form for spins that can tilt. On 60 random magnets with small cells, in the DFT code but with smearing, older PAW data and coarser k-meshes, the spin–orbit part in its multicollinear form, which we trust less, differed from the projected form's by a median of 21%, and had the other sign for 6. In the projected form, second variation came within 10% of self-consistent runs for 56 of the 58 of those that had both."}, "notes": ["In the calculated order, spins are opposed in half of the V–V pairs at 4.20 Å and in all at 5.93 Å. The real crystal's pattern can be another.", "With so heavy an element, second variation can be a third off a self-consistent result.", "The anisotropy is for 0 K, and includes the dipolar energy. We haven't tested the orbital moments against measurements."], "caution": "The crystal's structure or ground state is in some doubt; see the notes after the results.", "values": {"anisotropy_constant_MJ_per_m3": -0.016, "anisotropy_energy_meV_per_magnetic_atom": -0.011, "easy_plane_at_right_angles_to": "c", "direction_is_clear_of_the_k_point_error": true, "orbital_moments_μB": {"spins along c": {"V": 0.006, "Ni": -0.002}, "spins along b": {"V": 0.004, "Ni": -0.004}}}, "structure": {"cell": {"a": 4.195, "c": 6.009}, "sites": [["Hf", "1a", 0, 0, 0], ["V", "1c", 0.5, 0.5, 0.5], ["Ni", "2g", 0, 0.5, 0.2705], ["Cu", "2g", 0, 0.5, 0.7301], ["Al", "1b", 0.5, 0.5, 0], ["Al", "1d", 0, 0, 0.5]], "relaxed_in": "r²SCAN", "starting_structure": "a calculated one from the Open Quantum Materials Database"}, "ground_state": {"method": "r²SCAN", "program": "dft", "energy_above_hull_meV_per_atom": 67, "magnetic_order": "antiferromagnetic", "kind_of_order_is_decided_in_this_method": false}, "notes_on_the_results": {"notes": ["Spin–orbit coupling is added to the collinear state by second variation. In r²SCAN the spin moments within atomic spheres are V ±0.56 μB.", "The spins lie in the plane at right angles to c. Along c they cost 0.0108 meV per magnetic atom more, so K = −0.0163 MJ/m³, to within about 0.0043 from the k-points and how they are summed. The order has less symmetry than the crystal, and this is for the domain whose spins are reversed by the shortest step along b and kept by that along a.", "In meV per magnetic atom, the energy along b less that along c is made of −0.0131 from spin–orbit coupling in second variation with smearing, +0.0018 from removing the smearing and +0.0006 from the dipolar fields between the atoms (without a sample's shape). Half the change in each element's spin–orbit energy is Hf −0.0020, V −0.0034, Ni −0.0009, Cu −0.0075, Al +0.0005. That splits what two elements cause together equally between them, and would add up to the first part if second order were exact.", "Orbital moments are means over a site's atoms, projected on orthogonalised (Löwdin) atomic orbitals, in second variation, and positive where parallel to the atom's spin.", "The dipolar part is summed over the spin density of the run without spin–orbit coupling. It leaves out each atom's field on itself, taking an atom to be all the points that lie nearest to it. With touching spheres as the atoms, it would be +0.0005 meV per magnetic atom, in place of +0.0006.", "In its projected form, r²SCAN sees the spin density only along the direction that is being tested, so a tilt of the spins away from that direction has no exchange field.", "The finest k-mesh has 1,800 points. The directions' energies are summed on it by tetrahedra, which have no smearing but converge more slowly with the k-mesh. The density, the spin and orbital moments and the elements' shares have a Gaussian smearing of 0.1 eV. The PAW data and the cutoff, of 528 eV, are the defaults of the DFT code.", "The remaining notes are on the crystal's structure and ground state.", "The magnetic order is undecided, since the lowest states are too close to rank with confidence. Only some starts reach its moments, and DFT often gives such a metal moments that the real one lacks, so this one's may not be real."]}, "run_times": {"this_property": ["r²SCAN single point (16 atoms, 225 k-points, spin-polarised): 54 s on 8 vCPUs (Intel Xeon).", "NumPy and SciPy, dipolar sum over the spin density: 5 s on 8 vCPUs (Intel Xeon).", "r²SCAN single point with force-theorem magnetic anisotropy, continued from the converged state (16 atoms, 225 k-points, 1,800-point k-mesh for the non-self-consistent bands, spin-polarised): 10 min on 8 vCPUs (Intel Xeon).", "Together these used 89 vCPU-minutes."]}}